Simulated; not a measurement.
{"formula": "LiNb6Cl19", "space_group": "Pmma", "property": "electric field gradients and quadrupole couplings", "method": {"name": "r²SCAN+rVV10", "program": "dft", "known_error": "In our tests on 74 crystals, 83 quadrupole couplings of various elements lay typically 10% from the measured ones, and within 25% four times in five, though small ones can be far off."}, "notes": ["The gradients are for atoms at rest. Vzz is the tensor's principal value of largest size. A coupling is the size of eQVzz/h, for the isotope's tabulated quadrupole moment Q (Stone, IAEA, INDC(NDS)-0833, 2021). A site's number counts its element's sites in the structure's order."], "caution": "Some of these results are doubtful; see the notes after them.", "values": {"sites": {"Li": {"Vzz_1e21_V_per_m2": 0.057, "asymmetry": 0.39, "isotope": "7Li", "quadrupole_coupling_size_MHz": 0.055, "highest_NQR_line_MHz": 0.028}, "Nb1": {"Vzz_1e21_V_per_m2": -8.5, "asymmetry": 0.37, "isotope": "93Nb", "quadrupole_coupling_size_MHz": 65.8, "highest_NQR_line_MHz": 10.8}, "Nb2": {"Vzz_1e21_V_per_m2": 6.35, "asymmetry": 0.81, "isotope": "93Nb", "quadrupole_coupling_size_MHz": 49.1, "highest_NQR_line_MHz": 7.74}, "Cl1": {"Vzz_1e21_V_per_m2": -12.2, "asymmetry": 0.1, "Vzz_axis": "along b", "isotope": "35Cl", "quadrupole_coupling_size_MHz": 24.1, "highest_NQR_line_MHz": 12.0}, "Cl2": {"Vzz_1e21_V_per_m2": -9.46, "asymmetry": 0.62, "Vzz_axis": "towards a neighbouring Li", "isotope": "35Cl", "quadrupole_coupling_size_MHz": 18.7, "highest_NQR_line_MHz": 9.91}, "Cl3": {"Vzz_1e21_V_per_m2": -8.78, "asymmetry": 0.91, "Vzz_axis": "at 87° to its shortest bond (to Nb)", "isotope": "35Cl", "quadrupole_coupling_size_MHz": 17.3, "highest_NQR_line_MHz": 9.78}, "Cl4": {"Vzz_1e21_V_per_m2": -6.87, "asymmetry": 0.05, "Vzz_axis": "at 88° to its shortest bond (to Nb)", "isotope": "35Cl", "quadrupole_coupling_size_MHz": 13.6, "highest_NQR_line_MHz": 6.79}, "Cl5": {"Vzz_1e21_V_per_m2": 2.4, "asymmetry": 0.26, "Vzz_axis": "at 40° to its shortest bond (to Nb)", "isotope": "35Cl", "quadrupole_coupling_size_MHz": 4.73, "highest_NQR_line_MHz": 2.39}, "Cl6": {"Vzz_1e21_V_per_m2": -10.5, "asymmetry": 0.09, "Vzz_axis": "at 85° to its shortest bond (to Nb)", "isotope": "35Cl", "quadrupole_coupling_size_MHz": 20.8, "highest_NQR_line_MHz": 10.4}, "Cl7": {"Vzz_1e21_V_per_m2": 8.82, "asymmetry": 0.37, "Vzz_axis": "towards a neighbouring Nb", "isotope": "35Cl", "quadrupole_coupling_size_MHz": 17.4, "highest_NQR_line_MHz": 8.91}, "Cl8": {"Vzz_1e21_V_per_m2": -5.09, "asymmetry": 0.35, "Vzz_axis": "at 90° to its shortest bond (to Nb)", "isotope": "35Cl", "quadrupole_coupling_size_MHz": 10.0, "highest_NQR_line_MHz": 5.12}}}, "structure": {"cell": {"a": 28.051, "b": 6.772, "c": 6.411}, "sites": [["Li", "2a", 0, 0, 0], ["Nb", "4j", 0.1893, 0.5, 0.2832], ["Nb", "8l", 0.1057, 0.2879, 0.1561], ["Cl", "2f", 0.25, 0.5, 0.5806], ["Cl", "4i", 0.0557, 0, 0.3099], ["Cl", "4i", 0.1534, 0, 0.0119], ["Cl", "4j", 0.0505, 0.5, 0.3373], ["Cl", "4j", 0.1547, 0.5, 0.9345], ["Cl", "4k", 0.25, 0.2619, 0.1356], ["Cl", "8l", 0.0552, 0.2539, 0.8573], ["Cl", "8l", 0.1507, 0.2456, 0.4795]], "relaxed_in": "r²SCAN+rVV10", "starting_structure": "a measured one from the Crystallography Open Database"}, "ground_state": {"method": "r²SCAN+rVV10", "program": "dft", "energy_above_hull_meV_per_atom": 0, "magnetic_order": "none"}, "notes_on_the_results": {"notes": ["By Löwdin's projections, Cl1's p orbital along the axis of Vzz holds 1.94 electrons, and the two across it 1.74 each on average; Cl2's p orbital along the axis of Vzz holds 1.92 electrons, and the two across it 1.76 each on average; Cl6's p orbital along the axis of Vzz holds 1.91 electrons, and the two across it 1.73 each on average. These counts move charge from anions to cations, so they compare only between sites with like neighbours, and to about 0.03 electron. In our tests such counts followed large changes of a gradient, but not always those of about 10%.", "Where the asymmetry is near 1, Vzz's sign and axis say little.", "The remaining notes are on the crystal's structure and ground state.", "At its size, the gap in r²SCAN+rVV10 is typically 20 to 40% too narrow, by our tests, and can be under half the real one."]}, "run_times": {"this_property": ["r²SCAN+rVV10 single point with electric field gradients (52 atoms, 32 k-points): 34 s on 16 vCPUs (AMD EPYC).", "r²SCAN+rVV10 single point (52 atoms, 32 k-points): 57 s on 16 vCPUs (AMD EPYC).", "Together these used 24 vCPU-minutes."]}}